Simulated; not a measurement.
{"formula": "RbFeF3", "space_group": "Cmmm", "property": "effective masses", "method": {"name": "r²SCAN+U without spin–orbit coupling or phonons, as the bare bands' conductivity masses, averaged over each edge's carriers at 300 K", "program": "The DFT code and BoltzTraP2 26.3.1"}, "notes": ["A carrier's mass is the harmonic mean over directions.", "The distance to the next band is the least at one k-point, among the states within 0.1 eV of the edge.", "The moments are held in their order, which a real crystal may have lost at 300 K. Another order, even of nearly the same energy, can halve or double a heavy mass.", "Values are capped at 50 mₑ. A heavier mass is only rough, and the interpolation's noise can make it far too light.", "These masses can depend strongly on the U, and with the same U two codes differed by a quarter in one of our tests. Real carriers in such a crystal may hop as small polarons, which are left out.", "The remaining notes are on the crystal's structure and ground state.", "In our tests on five chlorides and bromides, the gap in r²SCAN with a U was up to 1.5 eV too narrow. We have tested no fluoride, whose gap may be several eV too narrow.", "r²SCAN+U can choose the wrong magnetic order, or give one to a crystal that really has none.", "With a U, an order of the d orbitals can distort a crystal far more than it really does."], "caution": "Some of these results are doubtful; see the notes after them.", "values": {"electron_mass_mₑ": 39, "electron_masses_by_direction_mₑ": {"along a": 17, "along c": "over 50", "along b": "over 50"}, "electron_density_of_states_mass_mₑ": 22, "effective_density_of_conduction_states_at_300_K_per_cm3": 2.6e+21, "distance_to_the_next_conduction_band_of_its_spin_eV": 0.14, "hole_mass_mₑ": "over 50", "hole_masses_by_direction_mₑ": {"along c": "over 50", "along a": "over 50", "along b": "over 50"}, "hole_density_of_states_mass_mₑ": 29, "effective_density_of_valence_states_at_300_K_per_cm3": 3.9e+21, "distance_to_the_next_valence_band_of_its_spin_eV": 1.93}, "structure": {"cell": {"a": 5.769, "b": 5.952, "c": 4.228}, "sites": [["Rb", "2a", 0, 0, 0], ["Fe", "2c", 0.5, 0, 0.5], ["F", "2b", 0.5, 0, 0], ["F", "4f", 0.25, 0.25, 0.5]], "relaxed_in": "r²SCAN+U (U = 2.5 eV on Fe)", "starting_structure": "a calculated one from the Materials Project"}, "ground_state": {"method": "r²SCAN+U", "program": "dft", "energy_above_hull_meV_per_atom": 6, "magnetic_order": "antiferromagnetic"}, "notes_on_the_results": {"notes": ["Electrons: 17.0 mₑ along a, 75 along c and 210 along b, with a harmonic mean of 39.0. Their density-of-states mass, with all bands and valleys, is 22.2 mₑ. At the edge's own wavevector, the next band of its spin lies 0.26 eV higher. Among the states within 0.1 eV of the edge, that vertical distance falls to about 0.14 eV.", "Holes: 51 mₑ along c, 140 along a and 180 along b, with a harmonic mean of 94. Their density-of-states mass, with all bands and valleys, is 29.1 mₑ. At the edge's own wavevector, the next band of its spin lies 2.08 eV lower. Among the states within 0.1 eV of the edge, that vertical distance falls to about 1.93 eV.", "HSE06 puts a band edge in another valley, so the masses may differ from these.", "The magnetic cell is twice as large as the crystal's primitive cell. That folds the bands, so the next band can be the same one, brought from another wavevector.", "The remaining notes are on the crystal's structure and ground state.", "The crystal's relaxation began in space group Pm-3m with 5 atoms in the primitive cell, and didn't keep that symmetry.", "The crystal lies 6 meV per atom above another structure of this formula, one built by analogy in space group I4/mcm."], "on_the_method": {"known_error": "We have no test on magnets or on bands as narrow as its electrons' and holes', whose masses depend strongly on the functional and the U, and whose real carriers often hop as small polarons."}}, "run_times": {"this_property": ["r²SCAN+U single point with band energies, 4 runs (10 atoms, 300 k-points, spin-polarised): from 10 s (bands at 63 k-points) to 21 s (bands at 320 k-points) on 16 vCPUs (AMD EPYC), summing to 62 s.", "r²SCAN+U single point with band energies (10 atoms, 300 k-points, bands at 4 k-points, spin-polarised): 16 s on 4 vCPUs (AMD EPYC).", "BoltzTraP2, band interpolation and Boltzmann transport (10 atoms, 8 bands, 99 irreducible k-points): 7 s on 4 vCPUs (AMD EPYC).", "Together these used 18 vCPU-minutes."]}}